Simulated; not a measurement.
{"formula": "CaNb2O6", "space_group": "P-31m", "property": "large polarons", "method": {"name": "r²SCAN, by Fröhlich's model and Feynman's solution of it, from the band masses, the Born charges and the vibrations at Γ", "program": "dft", "known_error": "In our tests on six simple semiconductors and halides, the electrons' coupling lay within 20% of the value that follows from measurements in five (listed by Devreese, arXiv:cond-mat/0004497) and was half of it in CuCl (whose measured phonon we took from memory), and holes, edges of d or f bands and compounds of Pb, Bi or Po weren't tested."}, "notes": ["Masses are in electron masses, at the polar phonons' energy from each band edge, and α is the Fröhlich coupling. The model leaves out short-range forces, which can trap a carrier whatever its α.", "The remaining notes are on the crystal's structure and ground state.", "In a wide-gap oxide of Ti, V, Nb, Ta, Mo or W, the gap in r²SCAN is typically 0 to 15% below the measured edge of absorption, by our tests."], "caution": "Some of these results are doubtful; see the notes after them.", "structure": {"cell": {"a": 5.276, "c": 4.953}, "sites": [["Ca", "1a", 0, 0, 0], ["Nb", "2d", "1/3", "2/3", 0.5], ["O", "6k", 0.3695, 0, 0.283]], "relaxed_in": "r²SCAN", "starting_structure": "a calculated one from the Open Quantum Materials Database"}, "values": {"electron_frohlich_coupling": null, "electron_polaron_binding_meV": null, "electron_polaron_mass_m_e": null, "hole_frohlich_coupling": null, "hole_polaron_binding_meV": null, "hole_polaron_mass_m_e": null, "mean_longitudinal_polar_phonon_meV": null}, "ground_state": {"method": "r²SCAN", "program": "dft", "energy_above_hull_meV_per_atom": 47, "magnetic_order": "none"}, "notes_on_the_results": {"notes": ["A vibration at Γ is imaginary, at 110i cm⁻¹, so the crystal would distort. That vibration's kinetic energy is 100% Nb.", "ε∞ is 4.38. What follows is for the undistorted crystal, and leaves out any vibration that stays imaginary with the long wave's own field. By the others, 1/ε∞ − 1/ε₀, as a mean over directions, is 0.193. The longitudinal polar modes that screen most lie between 43 and 92 meV. Of all this, only ε∞ counts as a value.", "Electrons, at Γ: the conductivity mass is 7.5, and α uses ⟨√m⟩² = 8.1. Summed over the polar modes, α is 7.21, and with a mean phonon of 80 meV the length √(ħ/2mω) is 2.4 Å. The polaron is bound by 671 meV, and its mass is 150. The polaron's binding and mass are unsure, since so strongly coupled a carrier may well trap itself and hop, which a large polaron's model doesn't describe. None of these numbers for the electrons counts as a value, since the crystal would distort, and since in r²SCAN another valley at M, or a flat stretch of the band, lies within 0.05 eV of their edge, and the model leaves that out.", "Holes, at M: the conductivity mass is 3.5, and α uses ⟨√m⟩² = 3.9. Summed over the polar modes, α is 5.04, and with a mean phonon of 79 meV the length √(ħ/2mω) is 3.5 Å. The polaron is bound by 431 meV, and its mass is 16. So heavy a carrier, with so short a length, may really be a small polaron, which this model doesn't describe. Another valley at A, 0.06 eV further from the gap, is left out. None of these numbers for the holes counts as a value, since the crystal would distort.", "The remaining notes are on the crystal's structure and ground state.", "The crystal lies 47 meV per atom above another structure of this formula, a measured one (COD 9000191) in space group Pbcn."]}, "run_times": {"this_property": ["r²SCAN DFPT Γ-point phonons, permittivity and Born charges with their ground state (9 atoms, 96 k-points, further k-points of its own for the field's response): 15 s on 16 vCPUs (AMD EPYC).", "r²SCAN single point with band energies, 7 runs (9 atoms, 96 k-points): from 6 s (bands at 9 k-points) to 13 s (bands at 98 k-points) on 4 vCPUs (AMD EPYC), summing to 56 s.", "Together these used 7.7 vCPU-minutes."]}}